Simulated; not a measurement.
{"formula": "SrGeF4", "space_group": "P4/nmm", "property": "relaxed structure and formation energy", "method": {"name": "r²SCAN+rVV10", "program": "dft", "known_error": "On layered crystals in our tests, it missed measured formation enthalpies by 0.08 eV per atom and volumes by 1.9% on average; but in 131 F-rich crystals, r²SCAN+rVV10, mostly without a U, made every volume smaller than the measured one, by 6% on average. Its competing phases and elements may have used any of our builds. Put on one zero, their energies agreed within 0.13 meV per atom in nine of ten, but about one magnetic run in fifty ended in another state."}, "notes": ["A learned potential took the relaxation's first steps, and DFT finished it. No distortion of lower symmetry was looked for, except any that an order of spins or orbitals brings, so the crystal may be unstable against one.", "The hull is built from a list of measured and predicted phases of these elements, in the same method. Most of those were relaxed by a learned potential and then loosely by DFT, which in a few left the potential's cell as it was.", "A label such as F1 counts that element's sites, in the structure's order.", "Our list of phases has no other structure of this formula, so none was compared.", "The gap of a halide in r²SCAN+rVV10 is typically 25 to 35% too narrow, by our tests."], "values": {"formation_energy_eV_per_atom": -3.241, "energy_above_hull_meV_per_atom": 86, "cohesive_energy_eV_per_atom": 4.83, "band_gap_eV": 4.58, "gap_is_direct": true, "least_direct_gap_eV": 4.58, "density_g_per_cm3": 4.65, "volume_Å3_per_atom": 14.05, "magnetic_order": "none", "dimensions_of_bonding": 2, "is_polar": false, "nearest_neighbours_Å": {"Ge–F": 1.86, "Sr–F": 2.47}, "neighbours": {"Sr": "12 F (4 at 2.47, 4 at 2.75 and 4 at 2.97 Å) [1 more F at 3.17 Å]", "Ge": "5 F (1 at 1.86 and 4 at 2.14 Å)", "F1": "4 Sr at 2.47 Å", "F2": "1 Ge at 1.86 Å and 4 Sr at 2.97 Å", "F3": "2 Ge at 2.14 Å (151° apart) and 2 Sr at 2.75 Å"}, "shortest_distances_of_other_pairs_Å": {"Sr–Ge": 3.75, "Ge–Ge": 3.83, "Sr–Sr": 3.97}, "lowest_mixture_of_other_formulas": [{"formula": "SrGeF6", "space_group": "R-3m", "share_of_atoms": 0.667, "formation_energy_eV_per_atom": -3.384, "structure_is_by_analogy": true}, {"formula": "SrF2", "space_group": "Fm-3m", "share_of_atoms": 0.25, "formation_energy_eV_per_atom": -4.284, "structure_is_from": "the Materials Project"}, {"formula": "Ge", "share_of_atoms": 0.083}], "energy_above_that_mixture_meV_per_atom": 86}, "structure": {"origin_choice": 2, "cell": {"a": 4.139, "c": 9.845}, "sites": [["Sr", "2c", 0.25, 0.25, 0.1365], ["Ge", "2c", 0.25, 0.25, 0.6253], ["F", "2a", 0.75, 0.25, 0], ["F", "2c", 0.25, 0.25, 0.8145], ["F", "4f", 0.75, 0.25, 0.3205]], "relaxed_in": "r²SCAN+rVV10", "before_relaxation": {"source": "a guess, made by putting other elements into a known structure and scaling its cell", "space_group": "P4/nmm", "origin_choice": 2, "cell": {"a": 4.109, "c": 9.994}, "sites": [["Sr", "2c", 0.25, 0.25, 0.1191], ["Ge", "2c", 0.25, 0.25, 0.6314], ["F", "2a", 0.75, 0.25, 0], ["F", "2c", 0.25, 0.25, 0.832], ["F", "4f", 0.75, 0.25, 0.3014]]}}, "notes_on_the_results": {"notes": ["Through its 12 F, Sr shares faces with 4 Sr and 4 Ge, edges with 4 Sr, and corners with 4 Sr. Through its 5 F, Ge shares faces with 4 Sr, and corners with 4 Ge (Ge–F–Ge 151°).", "The strongest bonds, judged by their lengths, form layers, and the shortest contact between those is F–F at 3.53 Å.", "The formation energy is relative to fcc Sr (ferromagnetic in r²SCAN+rVV10, unlike the real metal; the moments lower that metal by about 8 meV per Sr atom), diamond Ge and F₂ molecules.", "No moments survive from a start with parallel spins.", "The band gap is direct, at M."]}, "run_times": {"relaxation_and_ground_state": ["The learned potential PET-MAD, first guess at the structure, which DFT may not use (12 atoms): 19 s on 4 vCPUs (AMD EPYC).", "r²SCAN+rVV10 single point (12 atoms, 64 k-points, spin-polarised): 10 s on 4 vCPUs (AMD EPYC).", "r²SCAN+rVV10 relaxation (12 atoms, 64 k-points, 9 steps): 18 s on 4 vCPUs (AMD EPYC).", "r²SCAN+rVV10 relaxation (12 atoms, 256 k-points, 2 steps): 5 s on 16 vCPUs (AMD EPYC).", "r²SCAN+rVV10 single point with band energies, 4 runs (12 atoms, 64 k-points): from 7 s (bands at 6 k-points) to 13 s (bands at 59 k-points) on 4 vCPUs (AMD EPYC), summing to 36 s.", "Together these used 6.9 vCPU-minutes."]}}